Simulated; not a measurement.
{"formula": "Ca2Au2Sb", "space_group": "Immm", "property": "relaxed structure and formation energy", "method": {"name": "r²SCAN+rVV10", "program": "dft"}, "notes": ["A learned potential took the relaxation's first steps, and DFT finished it. No distortion of lower symmetry was looked for, except any that an order of spins or orbitals brings, so the crystal may be unstable against one.", "The values with spin–orbit coupling rest on a further run, with no atom moved. All the others leave it out.", "The hull is built from a list of measured and predicted phases of these elements, in the same method. Most of those were relaxed by a learned potential and then loosely by DFT, which in a few left the potential's cell as it was.", "In our tests the cohesive energies of 22 transition metals missed by 0.4 eV per atom on average, and a compound carries its elements' errors in proportion.", "The states at the Fermi level are averaged over about 0.1 eV.", "The formation energy is relative to fcc Ca, fcc Au and rhombohedral Sb.", "Our list of phases has no other structure of this formula, so none was compared."], "values": {"formation_energy_eV_per_atom": -0.825, "energy_above_hull_meV_per_atom": 87, "cohesive_energy_eV_per_atom": 3.8, "band_gap_eV": 0.0, "states_at_fermi_level_per_eV_per_atom": 0.41, "unenhanced_sommerfeld_coefficient_mJ_per_K2_per_mol_of_atoms": 0.97, "density_g_per_cm3": 8.14, "volume_Å3_per_atom": 24.3, "magnetic_order": "none", "formation_energy_with_spin_orbit_eV_per_atom": -0.829, "band_gap_with_spin_orbit_eV": 0.0, "states_at_fermi_level_with_spin_orbit_per_eV_per_atom": 0.38, "dimensions_of_bonding": 3, "is_polar": false, "nearest_neighbours_Å": {"Au–Au": 2.73, "Au–Sb": 2.94, "Ca–Au": 3.11}, "neighbours": {"Ca": "6 Au (2 at 3.11 and 4 at 3.12 Å), 4 Sb (2 at 3.26 and 2 at 3.76 Å) and 1 Ca at 3.50 Å", "Au": "1 Au at 2.73 Å, 2 Sb at 2.94 Å and 6 Ca (2 at 3.11 and 4 at 3.12 Å)", "Sb": "4 Au at 2.94 Å and 8 Ca (4 at 3.26 and 4 at 3.76 Å)"}, "lowest_mixture_of_other_formulas": [{"formula": "CaAu2", "space_group": "Imma", "share_of_atoms": 0.4, "formation_energy_eV_per_atom": -0.723, "structure_is_from": "the Materials Project"}, {"formula": "CaAuSb", "space_group": "P6_3mc", "share_of_atoms": 0.3, "formation_energy_eV_per_atom": -0.91, "structure_is_from": "OQMD"}, {"formula": "Ca5AuSb3", "space_group": "Cmc2_1", "share_of_atoms": 0.3, "formation_energy_eV_per_atom": -1.164, "structure_is_from": "our own calculations"}], "energy_above_that_mixture_meV_per_atom": 87}, "structure": {"cell": {"a": 4.387, "b": 6.654, "c": 8.323}, "sites": [["Ca", "4i", 0, 0, 0.2896], ["Au", "4g", 0, 0.2948, 0], ["Sb", "2b", 0, 0.5, 0.5]], "relaxed_in": "r²SCAN+rVV10", "before_relaxation": {"source": "a calculated one from the Alexandria database", "space_group": "Immm", "cell": {"a": 4.45, "b": 6.789, "c": 8.383}, "sites": [["Ca", "4i", 0, 0, 0.2887], ["Au", "4g", 0, 0.2952, 0], ["Sb", "2b", 0, 0.5, 0.5]]}}, "notes_on_the_results": {"notes": ["No lower state came from starting with parallel spins."], "on_the_method": {"known_error": "On compounds with a large volume per atom in our tests, it missed measured formation enthalpies by 0.06 eV per atom and volumes by 1.7% on average. Its competing phases and elements may have used any of our builds. Put on one zero, their energies agreed within 0.13 meV per atom in nine of ten, but about one magnetic run in fifty ended in another state."}}, "run_times": {"relaxation_and_ground_state": ["The learned potential PET-MAD, first guess at the structure, which DFT may not use (5 atoms): 12 s on 4 vCPUs (AMD EPYC).", "r²SCAN+rVV10 single point, 5 runs (5 atoms): from 5 s (288 k-points, light settings) to 26 s (75 k-points, spin-polarised) on 4 vCPUs (Intel Xeon), summing to 71 s.", "r²SCAN+rVV10 relaxation, 2 runs (5 atoms, 5 steps): 4 s (288 k-points) and 24 s (768 k-points) on 16 vCPUs (Intel Xeon).", "r²SCAN+rVV10 single point with band energies (5 atoms, 360 k-points, bands at 300 k-points): 8 s on 16 vCPUs (Intel Xeon).", "r²SCAN+rVV10 single point with density of states (5 atoms, 256 k-points, 2,048-point k-mesh for the density of states): 17 s on 16 vCPUs (Intel Xeon).", "r²SCAN+rVV10+SOC single point with density of states (5 atoms, 256 k-points, 2,048-point k-mesh for the density of states): 21 s on 16 vCPUs (Intel Xeon).", "Together these used 25 vCPU-minutes."]}}